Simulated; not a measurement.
{"formula": "HgRhPuO6", "space_group": "P-31c", "property": "magnetic ground state among collinear orders", "method": {"name": "r²SCAN", "program": "dft", "known_error": "On compounds of Ce, Yb and the actinides in our tests, it told rightly whether a magnet has a net moment or is an antiferromagnet in 29 of 41, and gave moments to 30 of 43 that have no magnetic order."}, "notes": ["The moments are spins alone, and a site's is that within a sphere whose radius is about 0.4 of its atom's shortest bond.", "The values with spin–orbit coupling rest on a further run, with no atom moved and the spins started along c. All the others leave it out. A small change in an actinide's spin doesn't show that the coupling matters little.", "A partly filled 5f shell has several states in r²SCAN, and a calculation can end in one that is up to 0.1 eV per atom above the lowest, with another gap and another ranking of the magnetic orders.", "The moments on plutonium are the spins alone, without the orbital moment, which opposes the spin and is usually as large or larger. The real moments on plutonium, and their order, may be quite different, or they may vanish.", "r²SCAN puts the filled 5f levels of plutonium too high and the empty ones too low, so the real gap may be much wider than r²SCAN's, as it was by 1.5 to 2 eV in our tests of three dioxides.", "The ground state's two gaps alone don't show whether spin–orbit coupling has inverted the bands.", "With spin–orbit coupling a gap in r²SCAN is usually too narrow, unless the bands are inverted, so it needn't be nearer the real one than the gap without."], "caution": "Some of these results are doubtful; see the notes after them.", "structure": {"cell": {"a": 5.21, "c": 10.219}, "sites": [["Hg", "2b", 0, 0, 0], ["Rh", "2c", "1/3", "2/3", 0.25], ["Pu", "2d", "2/3", "1/3", 0.25], ["O", "12i", 0.0029, 0.3558, 0.1405]], "relaxed_in": "r²SCAN", "starting_structure": "a calculated one from the Alexandria database"}, "values": {"magnetic_order": "antiferromagnetic", "kind_of_order_is_decided_in_this_method": true, "net_moment_μB_per_formula_unit": 0.0, "site_moments_μB": {"Rh": [0.09, -0.09], "Pu": [1.41, -1.41], "O": [0.08, -0.08]}, "with_spin_orbit": {"sizes_of_spin_moments_μB": {"Pu": 1.22}}, "without_it_on_the_same_k_points": {"sizes_of_spin_moments_μB": {"Pu": 1.41}}, "list_of_orders": [{"order": "the ground state's order (spins opposed in none of the Pu–Pu pairs at 5.21 Å and all at 5.93 Å)", "energy_meV_per_magnetic_atom": -1.7}, {"order": "spins opposed in none of the Pu–Pu pairs at 5.21 Å and half at 5.93 Å", "energy_meV_per_magnetic_atom": -0.9}, {"order": "parallel spins", "energy_meV_per_magnetic_atom": 0}, {"order": "spins opposed in 2/3 of the Pu–Pu pairs at 5.21 Å and 2/3 at 5.93 Å", "energy_meV_per_magnetic_atom": 0.3}]}, "ground_state": {"method": "r²SCAN", "program": "dft", "energy_above_hull_meV_per_atom": 121}, "notes_on_the_results": {"notes": ["By their coarse meshes of k-points, the list's energies can be several meV off.", "Spins are parallel out to 5.21 Å, and opposed in all of the Pu–Pu pairs at 5.93 Å and in all at 7.89 Å. The spins form alternating (001) layers, 5.1 Å apart.", "This is the lowest state found from seven collinear starts. The list's distances and energies, per Pu, are from rougher runs with fewer k-points, on the structure relaxed from parallel spins. With the full k-points, and relaxed only where that promised a gain, this state lies 1.7 meV per Pu below parallel spins. Relaxing this order promised next to no gain, so its structure is the one to which the parallel start relaxed. The list leaves out further states, from +0.6 up."]}}